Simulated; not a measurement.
{"formula": "IrAuZn2", "space_group": "P4/mmm", "property": "relaxed structure and formation energy", "method": {"name": "r²SCAN", "program": "dft", "known_error": "On alloys and other crystals with few anions or none in our tests, it missed measured formation enthalpies by 0.05 eV per atom and volumes by 1.5% on average. Its competing phases and elements may have used one too. Put on one zero, their energies agreed within 0.13 meV per atom in nine of ten, but about one magnetic run in fifty ended in another state."}, "notes": ["A learned potential took the relaxation's first steps, and DFT finished it. No distortion of lower symmetry was looked for, except any that an order of spins or orbitals brings, so the crystal may be unstable against one.", "The values with spin–orbit coupling rest on a further run, with no atom moved. All the others leave it out.", "The hull is built from a list of measured and predicted phases of these elements, in the same method. Most of those were relaxed by a learned potential and then loosely by DFT, which in a few left the potential's cell as it was.", "In our tests the cohesive energies of 22 transition metals missed by 0.4 eV per atom on average, and a compound carries its elements' errors in proportion.", "The states at the Fermi level are averaged over about 0.1 eV.", "The formation energy is relative to fcc Ir, fcc Au and hcp Zn."], "values": {"formation_energy_eV_per_atom": -0.24, "energy_above_hull_meV_per_atom": 7, "cohesive_energy_eV_per_atom": 3.61, "band_gap_eV": 0.0, "states_at_fermi_level_per_eV_per_atom": 0.23, "unenhanced_sommerfeld_coefficient_mJ_per_K2_per_mol_of_atoms": 0.54, "density_g_per_cm3": 14.99, "volume_Å3_per_atom": 14.4, "magnetic_order": "none", "formation_energy_with_spin_orbit_eV_per_atom": -0.243, "band_gap_with_spin_orbit_eV": 0.0, "states_at_fermi_level_with_spin_orbit_per_eV_per_atom": 0.23, "dimensions_of_bonding": 3, "is_polar": false, "nearest_neighbours_Å": {"Au–Zn": 2.68, "Ir–Zn": 2.68}, "neighbours": {"Ir": "8 Zn at 2.68 Å and 4 Au at 2.87 Å [cuboctahedron]", "Au": "8 Zn at 2.68 Å and 4 Ir at 2.87 Å [cuboctahedron]", "Zn": "4 Ir at 2.68 Å, 4 Au at 2.68 Å and 4 Zn at 2.87 Å [cuboctahedron]"}, "shortest_distances_of_other_pairs_Å": {"Ir–Ir": 3.49, "Au–Au": 3.49}, "lowest_mixture_of_other_formulas": [{"formula": "Ir2AuZn4", "space_group": "Cmmm", "share_of_atoms": 0.795, "formation_energy_eV_per_atom": -0.275, "structure_is_by_analogy": true}, {"formula": "Au3Zn", "space_group": "Cmce", "share_of_atoms": 0.182, "formation_energy_eV_per_atom": -0.149, "structure_is_from": "the Materials Project"}, {"formula": "Ir", "share_of_atoms": 0.023}], "energy_above_that_mixture_meV_per_atom": 7}, "structure": {"cell": {"a": 4.062, "c": 3.49}, "sites": [["Ir", "1a", 0, 0, 0], ["Au", "1c", 0.5, 0.5, 0], ["Zn", "2e", 0, 0.5, 0.5]], "relaxed_in": "r²SCAN", "before_relaxation": {"source": "a calculated one from the Alexandria database", "space_group": "P4/mmm", "cell": {"a": 4.102, "c": 3.55}, "sites": [["Ir", "1a", 0, 0, 0], ["Au", "1c", 0.5, 0.5, 0], ["Zn", "2e", 0, 0.5, 0.5]]}}, "notes_on_the_results": {"notes": ["Learned potentials relaxed some other structures of this formula and put them higher, and DFT didn't calculate them. The nearest is in space group Fm-3m, and is estimated to lie about 75 meV per atom higher.", "The relaxed crystal is itself among the listed phases, one from Alexandria.", "No lower state came from starting with parallel spins.", "Its electrons could fill whole bands, but these overlap the next by at least 1.97 eV."]}, "run_times": {"relaxation_and_ground_state": ["The learned potential PET-MAD, first guess at the structure, which DFT may not use (4 atoms): 12 s on 4 vCPUs (Intel Xeon).", "r²SCAN single point, 4 runs (4 atoms): from 6 s (144 k-points, spin-polarised) to 9 s (504 k-points, spin-polarised, light settings) on 4 vCPUs (AMD EPYC), summing to 29 s.", "r²SCAN relaxation (4 atoms, 686 k-points, 5 steps): 10 s on 4 vCPUs (AMD EPYC).", "r²SCAN relaxation (4 atoms, 3,718 k-points, 4 steps): 11 s on 16 vCPUs (AMD EPYC).", "r²SCAN single point with band energies (4 atoms, 768 k-points, bands at 328 k-points): 12 s on 4 vCPUs (AMD EPYC).", "r²SCAN single point with density of states (4 atoms, 2,662 k-points): 19 s on 4 vCPUs (AMD EPYC).", "r²SCAN+SOC single point with density of states (4 atoms, 2,662 k-points): 18 s on 16 vCPUs (AMD EPYC).", "Together these used 13 vCPU-minutes."]}}